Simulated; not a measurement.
{"formula": "SrAg3Au", "space_group": "Cmcm", "property": "optical response and colour of a metal", "method": {"name": "r²SCAN", "program": "dft", "known_error": "In our tests on 21 metals, its reflectance near 633 nm missed the measured one by 4 percentage points in the median, but by 19 to 28 in copper, TiN and AuAl₂, and in an earlier test by 38 in VN."}, "notes": ["The spectrum is that of independent particles, without local fields or spin–orbit coupling. The free electrons' damping isn't calculated, but taken as 0.1 eV. The transitions between bands are smeared by 0.1 eV, and their lifetimes, which would smooth peaks and dips, are left out.", "A reflectance is a flat surface's at normal incidence, and the colour is that of its mirror reflection in daylight. They and ε are means over polarisations. The film is free-standing and has that mean ε, and the sunlight is AM1.5G. The sphere is far smaller than the wavelength, and a value for a range is a mean over photon energy. The dip is the lowest clear local minimum from 390 to 750 nm, and its place is only rough.", "r²SCAN puts the filled d bands of Ag and Au too high, so any transitions from them begin too low, in a true metal by some tenths of an eV.", "The lowest plasmon is taken as the first energy at which ε₁ rises through zero with an ε₂ under 2, or under 5 if that zero is sharp. The strongest peak of energy loss can lie far higher."], "structure": {"cell": {"a": 6.028, "b": 12.649, "c": 5.994}, "sites": [["Sr", "4c", 0, 0.2468, 0.25], ["Ag", "4c", 0, 0.863, 0.25], ["Ag", "8e", 0.2571, 0, 0], ["Au", "4c", 0, 0.6497, 0.25]], "relaxed_in": "r²SCAN", "starting_structure": "a calculated one from the Alexandria database"}, "values": {"unscreened_plasma_energy_of_free_electrons_eV": 4.91, "least_unscreened_plasma_energy_over_polarisations_eV": 4.63, "polarisation_of_plasmon_and_onset": "along b", "lowest_plasmon_eV": 7.66, "interband_onset_eV": null, "reflectance_percent": {"450 nm": 59, "550 nm": 70, "633 nm": 67, "650 nm": 65}, "permittivity_at_633_nm": {"ε1": -9.0, "ε2": 12}, "dip_in_reflectance": {"wavelength_nm": 690, "reflectance_percent": 64}, "interband_ε2": {"0.5 eV": 81, "0.75 eV": 48, "1 eV": 23, "1.25 eV": 16, "1.5 eV": 12, "2 eV": 12, "3 eV": 3.8, "5 eV": 4.0}, "plasmonic_quality_−ε1/ε2_at_633_nm": 0.73, "colour_CIELAB": {"L*": 86, "a*": -4, "b*": 8, "C*": 9}, "sunlight_absorbed_by_an_opaque_piece_percent": 30, "daylight_through_a_10_nm_film_percent": 41, "width_of_hyperbolic_range_eV": 0.0, "absorption_of_a_small_sphere_in_water_um2_per_um3": {"400 to 700 nm": 40, "700 to 1350 nm": 6.0}, "mean_interband_ε2_from_800_to_2500_nm": 32}, "ground_state": {"method": "r²SCAN", "program": "dft", "energy_above_hull_meV_per_atom": 61, "magnetic_order": "none"}, "notes_on_the_results": {"notes": ["The free electrons' plasma energy is 4.91 eV (4.6 along a, 5.4 along b and 4.7 along c). The plasmon is given for light polarised along b, where the crystal conducts best. That polarisation's ε₁ first rises through zero at 3.72 eV, but with an ε₂ of 3.0 that is too damped to count as a plasmon. With such a loss a zero counts only if its width is under a fifth of its energy, and this one's width is 2.47 eV. The lowest zero that is sharp, or has little loss, is the plasmon at 7.66 eV. By axis, the lowest plasmons are: 7.70 eV (a zero at 3.52 eV is too damped) along a, 7.66 eV (a zero at 3.72 eV is too damped) along b and 7.72 eV (a zero at 3.55 eV is too damped) along c.", "Up to 8 eV, the mean ε₂ of the transitions between bands has a local peak of 4.8 at 4.0 eV. For light polarised along b, the ε₂ of the transitions between bands is already over 1 at 0.3 eV, the lowest energy that is looked at, so no onset is given. A clear window, in which it stays under 1 just above the plasmon, is looked for only where the plasmon lies under 5 eV.", "At 633 nm, by axis, ε is −5.8 + 15i along a, −15 + 6.5i along b and −6.4 + 15i along c. Depending on the polarisation, it reflects 58% along a, 82% along b and 59% along c, a contrast of 24 points.", "Between 0.5 and 5 eV, a small sphere of it in water absorbs with its most prominent peak at 3.09 eV, where its cross-section for each volume is 89 μm² per μm³ and ε is −3.1 + 2.3i for the polarisation that absorbs most. The sphere's plasmon needs ε₁ near −3.5 and a small ε₂.", "From 3.90 eV to 5.65 eV, ε₁ is negative for one polarisation and positive for another, and that is the widest of several such stretches. But to count as hyperbolic it has to be larger in size than ε₂ in both, and no such range is 0.05 eV wide. Within that stretch it comes nearest at 4.60 eV, where ε is −0.51 + 4.4i along a, 0.65 + 4.1i along b and −0.54 + 4.4i along c."]}, "run_times": {"this_property": ["r²SCAN single point with independent-particle optics (10 atoms, 256 k-points, 163 bands, k·p interpolation between the k-points): 3.3 min on 4 vCPUs (Intel Xeon)."]}}